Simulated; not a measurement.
{"formula": "MoTe2", "space_group": "P6_3/mmc", "property": "a dopant's or impurity's charge states, levels and formation energy", "of": {"defect": "interstitial Zn"}, "series": ["Guests between the atoms in MoTe2 (P6_3/mmc)", "Zn between the atoms in different crystals"], "results": {"r²SCAN+rVV10": {"method": {"name": "r²SCAN+rVV10 supercell at one k-point, searched from several starting structures in PBEsol, corrected for its size, and set against HSE06's band edges, with the energies of the states that are stable or nearly so from a larger supercell of 114 atoms at four k-points", "program": "VASP 6.6.1 for the supercells and the alignment of the band edges, and our DFT code for the host's permittivities, gap in HSE06 and competing phases, with our own scripts for the search, the relaxations and the size correction", "known_error": "As it's run here, against 10 measured levels of interstitials (all in Si or Ge), this method was 0.08 eV off on average, or 7% of the gap (18% at worst), where guessing mid-gap is 27% off. Any that it didn't find in the gap (2) count as at its edge. That passed our mark. The tests of the method as it's run here weren't blind: the calculation, and our rules for which values count, were refined after results on those cases had been seen, though nothing was fitted to them. Formation energies were checked only for 8 interstitial 3d metals in Si, and were 0.43 eV (16%) from measured ones on average, and mostly too low.", "formation_energies": "They are VASP's, all lowered by 0.05 eV, which is our DFT code's difference from it on single points at a charge of +1, each with its own elements. That is because VASP's PAW files here are lighter."}, "values": {"host_band_gap_in_HSE06_eV": 1.19, "stable_charges": [2, 1, 0], "further_charges_may_be_stable": true, "transition_levels": [{"charges": "+2/+1", "above_valence_band_eV": 0.46, "below_conduction_band_eV": 0.73}, {"charges": "+1/0", "above_valence_band_eV": 0.81, "below_conduction_band_eV": 0.38}], "formation_energy_with_fermi_level_at_valence_band_top_eV": {"+2": 1.02, "+1": 1.47, "0": 2.28}, "formation_energy_with_fermi_level_in_mid_gap_eV": 2.07, "growth_for_these_energies": {"favours_the_defect": "most", "chemical_potentials_from_elements_at_0_K_eV": {"Zn": -0.71}, "in_equilibrium_with": ["solid Mo₃Te₄ from the Materials Project", "solid ZnTe from the Materials Project"]}, "unpaired_electrons": {"+2": 0, "+1": 1, "0": 0}, "capture_of_a_carrier": {"check_of_the_relaxation_energy": {"method": "r²SCAN+rVV10 in VASP, on its own structures, corrected for each cell's size", "in_the_first_supercell_at_one_k_point_eV": 0.03, "in_114_atoms_with_four_k_points_eV": 0.02}, "charge_before": 2, "captures": "electron", "zero_phonon_line_eV": 0.73, "relaxation_energy_eV": 0.03, "mean_phonon_energy_meV": null, "huang_rhys_factor": null, "classical_barrier_to_nonradiative_capture_eV": null, "emission_peak_if_radiative_eV": 0.71, "emission_width_at_300_K_eV": 0.09}}, "bader_charges": {"method": "Bader's partition of r²SCAN+rVV10's density in our DFT code, on VASP's structures and spins, in units of e. They are usually much smaller than formal charges.", "by_the_cell's_charge": {"+2": {"guest": 0.63, "nearest_neighbours": [{"element": "Te", "count": 6, "mean_charge": -0.38, "in_the_perfect_crystal": -0.34}]}, "+1": {"guest": 0.5, "nearest_neighbours": [{"element": "Te", "count": 6, "mean_charge": -0.38, "in_the_perfect_crystal": -0.34}]}, "0": {"guest": 0.37, "nearest_neighbours": [{"element": "Te", "count": 6, "mean_charge": -0.38, "in_the_perfect_crystal": -0.34}]}}}, "second_code": {"method": "Our DFT code repeated the stable states in r²SCAN+rVV10 as single points on VASP's structures and spins, with its own PAW files and its own energies of the elements. It then searched each for a lower electronic state, with the spin free and the atoms held. The structures, the band edges, any change in a larger supercell and any hydrogen-like estimate are taken from the first calculation, so those aren't checked.", "levels_above_valence_band": {"(+2/+1)": {"VASP_eV": 0.46, "dft_eV": 0.47, "difference_as_percent_of_the_gap": 0.8}, "(+1/0)": {"VASP_eV": 0.81, "dft_eV": 0.81, "difference_as_percent_of_the_gap": 0.2}}, "formation_energy_from_the_elements_in_mid_gap": {"VASP_eV": 1.41, "dft_eV": 1.36, "difference_as_percent": -3.6}, "search_by_charge": {"+2": "It found no state more than 0.05 eV lower.", "+1": "It found no state more than 0.05 eV lower.", "0": "It found no state more than 0.05 eV lower."}}, "g0w0": {"method": "Our DFT code ran G₀W₀ from r²SCAN, without spin–orbit coupling, on the host's own cell, with a k-mesh of 5×5×2, and on the defect's closed shells, with the supercell's 54 sites and one k-point. A closed shell's quasiparticle gives the level with the atoms held, and our own code corrects that for the cell's size, taking its charge as a point. It also adds the change that treating the layers as dielectric slabs makes to r²SCAN+rVV10's level in that cell. VASP's energy of the relaxation that follows is added where an electron leaves, and subtracted where one arrives. A level that takes several electrons at once is the mean of its steps. These levels weren't converged in the cell's size or checked against measurements, and a d or f level can depend strongly on the functional from which G₀W₀ starts.", "host's_gap_eV": 1.09, "levels": {"(+2/+1)": {"r²SCAN+rVV10's_level_as_percent_of_HSE06's_gap": 39, "G₀W₀'s_level_above_its_valence_band_eV": 0.32, "as_percent_of_its_gap": 29, "steps": [{"from_charge": 2, "to_charge": 1, "G₀W₀'s_level_with_the_atoms_held_eV": 0.38, "r²SCAN+rVV10's_relaxation_energy_eV": 0.03, "change_in_a_larger_supercell_eV": -0.04}]}}}}, "HSE06": {"method": {"name": "HSE06 supercell at one k-point, with the atoms relaxed from where r²SCAN+rVV10 left them after a search in PBEsol, and corrected for its size, with r²SCAN+rVV10's changes of energy in a larger supercell of 114 atoms at four k-points", "program": "Our DFT code, after the semilocal runs in VASP 6.6.1, with our own scripts for the search, the relaxations and the size correction", "known_error": "As it's run here, against 9 measured levels of interstitials (all in Si or Ge), this method was 0.13 eV off on average, or 12% of the gap (28% at worst), where guessing mid-gap is 26% off. Any that it didn't find in the gap (2) count as at its edge. That missed our pass mark, since it lacked over a fifth of the levels. It gave no value for 1 more. The tests of the method as it's run here weren't blind: the calculation, and our rules for which values count, were refined after results on those cases had been seen, though nothing was fitted to them."}, "values": {"host_band_gap_eV": 1.21, "stable_charges": [2, 1, 0], "further_charges_may_be_stable": true, "transition_levels": [{"charges": "+2/+1", "above_valence_band_eV": 0.42, "below_conduction_band_eV": 0.79}, {"charges": "+1/0", "above_valence_band_eV": 0.7, "below_conduction_band_eV": 0.51, "doubt": "One of its states may have a widely spread carrier, so it is less sure"}]}}, "DD-RSH-CAM": {"method": {"name": "DD-RSH-CAM supercell at one k-point, with the atoms relaxed from where r²SCAN+rVV10 left them after a search in PBEsol, and corrected for its size, with r²SCAN+rVV10's changes of energy in a larger supercell of 114 atoms at four k-points", "program": "Our DFT code, after the semilocal runs in VASP 6.6.1, with our own scripts for the search, the relaxations and the size correction", "known_error": "As it's run here, against 9 measured levels of interstitials (all in Si or Ge), this method was 0.23 eV off on average, or 20% of the gap (54% at worst), and mostly too high, where guessing mid-gap is 26% off. Any that it didn't find in the gap (2) count as at its edge. That missed our pass mark, since it lacked over a fifth of the levels. It gave no value for 1 more. The tests of the method as it's run here weren't blind: the calculation, and our rules for which values count, were refined after results on those cases had been seen, though nothing was fitted to them."}, "values": {"host_band_gap_eV": 1.14, "stable_charges": [2, 1, 0], "further_charges_may_be_stable": true, "transition_levels": [{"charges": "+2/+1", "above_valence_band_eV": 0.4, "below_conduction_band_eV": 0.74}, {"charges": "+1/0", "above_valence_band_eV": 0.68, "below_conduction_band_eV": 0.46, "doubt": "One of its states may have a widely spread carrier, so it is less sure"}]}}}, "agreement": "The functionals r²SCAN+rVV10, HSE06 and DD-RSH-CAM agree that this defect can turn positive (a donor level), and that it is stable at a charge of +2, +1 and 0. A level counts here however deep it is, and needn't dope the crystal. Further charges may be stable in each. Of the levels that can be compared, (+1/0) differs most: r²SCAN+rVV10, HSE06 and DD-RSH-CAM put it 68%, 58% and 60% of the way up their gaps, and differ by 10% of the gap. These results aren't independent: the hybrids start from r²SCAN+rVV10's structures and spins, or from each other's, and try no other charge, and r²SCAN+rVV10 takes HSE06's band edges.", "formation_energy_from_the_elements_in_mid_gap": {"about": "The guest comes from its element at 0 K, and any atom that it replaces returns to its own, so no compound limits their chemical potentials. The Fermi level is in the middle of HSE06's gap, and each method has its own lowest charge there. The elements have r²SCAN's structures and magnetic orders in each method, but for weak moments and moves worth under 0.05 eV, and any change that r²SCAN found in a larger supercell is added in each. Unless it's noted otherwise, the r²SCAN and rev-vdW-DF2 values are VASP's, shifted by our DFT code's difference from it on single points in r²SCAN. The HSE06 value comes from the same code and supercells as its levels, with no dispersion forces. The rev-vdW-DF2 value comes from single points in VASP on r²SCAN's structures and spins, at each charge within 0.5 eV of the lowest in r²SCAN. HSE06's and rev-vdW-DF2's formation energies haven't been checked against measurements.", "r²SCAN+rVV10": {"program": "VASP, shifted towards our DFT code", "charge": 1, "energy_eV": 1.36}, "HSE06": {"program": "our DFT code", "charge": 1, "energy_eV": 1.49, "by_charge_with_fermi_level_at_valence_band_top_eV": {"+2": 0.47, "+1": 0.89, "0": 1.58}}, "rev-vdW-DF2": {"program": "VASP, shifted towards our DFT code", "charge": 1, "energy_eV": 1.3}, "agreement": {"on_the_sign": "they agree", "spread_eV": 0.19, "spread_as_percent_of_the_mean_size": 14}}, "explaining_quantities": {"about": "These are for the first supercell, and the charges that came out stable, except those whose energy is only an estimate. Each functional relaxes from the last one's structure, and stops once it's predicted to gain under 8 meV more (16 in r²SCAN, after its first step), so distances may be a few hundredths of an Å off its own minimum, or still the last one's. One k-point can split bonds that should be equal, by as much as 6% for a soft centre in a narrow gap, and so a splitting of that size doesn't show a real distortion. A guest's move off its site may be false too. Orbitals are Kohn–Sham ones at the supercell's one k-point, which misses the band edges, and count from that functional's own valence-band top with no correction for the cell's charge, so they aren't transition levels. The nearest atoms needn't all be bonded.", "host_band_edges_on_r²SCAN+rVV10's_structure_with_the_mean_potentials_aligned": {"r²SCAN+rVV10": {"valence_band_top_eV": 0.0, "conduction_band_bottom_eV": 0.86}, "HSE06": {"valence_band_top_eV": -0.25, "conduction_band_bottom_eV": 0.94}}, "host_static_permittivity_in_r²SCAN_principal_values": [8.9, 20.4, 20.4], "r²SCAN+rVV10": {"moments_and_shares": "within VASP's atomic spheres", "by_charge": {"+2": {"nearest_atoms_Å": {"Te": [2.74, 2.75, 2.75, 2.76, 2.76, 2.76]}, "largest_move_of_a_host_atom_Å": 0.1, "the_cell's_moment_μB": 0, "highest_filled_orbital": {"eV": -0.08, "percent_on_the_guest": 0}, "lowest_empty_orbital": {"eV": 0.51, "percent_on_the_guest": 12}}, "+1": {"nearest_atoms_Å": {"Te": [2.76, 2.76, 2.77, 2.77, 2.77, 2.78]}, "largest_move_of_a_host_atom_Å": 0.1, "the_cell's_moment_μB": 1, "moment_on_the_guest_μB": 0.11, "highest_filled_orbital": {"eV": 0.41, "percent_on_the_guest": 12}, "lowest_empty_orbital": {"eV": 0.61, "percent_on_the_guest": 12}}, "0": {"nearest_atoms_Å": {"Te": [2.74, 2.74, 2.75, 2.76, 2.76, 2.77]}, "largest_move_of_a_host_atom_Å": 0.07, "the_cell's_moment_μB": 0, "highest_filled_orbital": {"eV": 0.53, "percent_on_the_guest": 12}, "lowest_empty_orbital": {"eV": 1.07, "percent_on_the_guest": 0}}}}, "HSE06": {"moments_and_shares": "Hirshfeld's and Voronoi's, in our DFT code", "by_charge": {"+2": {"nearest_atoms_Å": {"Te": [2.76, 2.76, 2.76, 2.77, 2.77, 2.78]}, "largest_move_of_a_host_atom_Å": 0.1, "the_cell's_moment_μB": 0, "highest_filled_orbital": {"eV": -0.09, "percent_on_the_guest": 0}, "lowest_empty_orbital": {"eV": 0.85, "percent_on_the_guest": 14}}, "+1": {"nearest_atoms_Å": {"Te": [2.77, 2.78, 2.78, 2.78, 2.79, 2.79]}, "largest_move_of_a_host_atom_Å": 0.11, "the_cell's_moment_μB": 1, "moment_on_the_guest_μB": 0.13, "highest_filled_orbital": {"eV": 0.5, "percent_on_the_guest": 14}, "lowest_empty_orbital": {"eV": 0.96, "percent_on_the_guest": 14}}, "0": {"nearest_atoms_Å": {"Te": [2.78, 2.78, 2.79, 2.79, 2.8, 2.8]}, "largest_move_of_a_host_atom_Å": 0.11, "the_cell's_moment_μB": 0, "highest_filled_orbital": {"eV": 0.63, "percent_on_the_guest": 14}, "lowest_empty_orbital": {"eV": 1.44, "percent_on_the_guest": 1}}}}, "DD-RSH-CAM": {"moments_and_shares": "Hirshfeld's and Voronoi's, in our DFT code", "by_charge": {"+2": {"nearest_atoms_Å": {"Te": [2.76, 2.77, 2.77, 2.77, 2.78, 2.78]}, "largest_move_of_a_host_atom_Å": 0.11, "the_cell's_moment_μB": 0, "highest_filled_orbital": {"eV": -0.07, "percent_on_the_guest": 0}, "lowest_empty_orbital": {"eV": 0.84, "percent_on_the_guest": 13}}, "+1": {"nearest_atoms_Å": {"Te": [2.78, 2.78, 2.79, 2.79, 2.79, 2.8]}, "largest_move_of_a_host_atom_Å": 0.11, "the_cell's_moment_μB": 1, "moment_on_the_guest_μB": 0.12, "highest_filled_orbital": {"eV": 0.47, "percent_on_the_guest": 14}, "lowest_empty_orbital": {"eV": 0.96, "percent_on_the_guest": 13}}, "0": {"nearest_atoms_Å": {"Te": [2.79, 2.79, 2.8, 2.8, 2.81, 2.81]}, "largest_move_of_a_host_atom_Å": 0.12, "the_cell's_moment_μB": 0, "highest_filled_orbital": {"eV": 0.6, "percent_on_the_guest": 14}, "lowest_empty_orbital": {"eV": 1.38, "percent_on_the_guest": 1}}}}}, "structure": {"host": {"relaxed_in": "r²SCAN+rVV10", "relaxed_by": "our DFT code", "cell": {"a": 3.542, "c": 14.181}, "sites": [["Mo", "2c", "1/3", "2/3", 0.25], ["Te", "4f", "1/3", "2/3", 0.6235]], "starting_structure": "a measured one from the Crystallography Open Database"}, "defect_in_r²SCAN+rVV10": {"supercell_vectors_Å": [[10.627, 0.0, 0.0], [5.313, 9.203, 0.0], [0.0, 0.0, 14.181]], "the_16_nearest_atoms_from_the_guest_by_charge_Å": {"+2": [["Te", 0.02, -2.03, 1.85], ["Te", -1.75, 1.04, 1.84], ["Te", -1.76, -1.02, -1.85], ["Te", 0.01, 2.05, -1.84], ["Te", 1.78, -1.02, -1.84], ["Te", 1.78, 1.03, 1.84], ["Mo", -1.77, -1.02, 3.61], ["Mo", 0.02, -2.06, -3.61], ["Mo", -1.77, 1.04, -3.61], ["Mo", 1.8, -1.02, 3.61], ["Mo", 1.8, 1.04, -3.61], ["Mo", 0.01, 2.07, 3.61], ["Te", -3.52, -2.03, 1.78], ["Te", -3.53, 2.05, -1.79], ["Te", 0.01, -4.09, -1.79], ["Te", 3.55, 2.05, -1.78]], "+1": [["Te", 0.0, -2.05, 1.85], ["Te", 0.0, 2.06, -1.85], ["Te", -1.78, 1.04, 1.85], ["Te", 1.79, -1.03, -1.85], ["Te", -1.79, -1.03, -1.85], ["Te", 1.79, 1.04, 1.85], ["Mo", -1.78, -1.02, 3.62], ["Mo", -1.78, 1.03, -3.62], ["Mo", 1.78, -1.02, 3.61], ["Mo", 0.01, -2.06, -3.61], ["Mo", 0.0, 2.06, 3.61], ["Mo", 1.79, 1.03, -3.62], ["Te", -3.54, -2.04, 1.8], ["Te", -3.54, 2.04, -1.8], ["Te", 3.55, -2.04, 1.8], ["Te", 0.0, -4.09, -1.8]], "0": [["Te", 0.0, -2.07, 1.8], ["Te", 0.01, 2.07, -1.8], ["Te", -1.8, 1.04, 1.81], ["Te", 1.8, -1.04, -1.8], ["Te", -1.8, -1.05, -1.81], ["Te", 1.82, 1.05, 1.81], ["Mo", -1.77, 1.02, -3.57], ["Mo", 0.01, -2.05, -3.57], ["Mo", 0.0, 2.06, 3.57], ["Mo", -1.78, -1.02, 3.57], ["Mo", 1.78, -1.02, 3.57], ["Mo", 1.78, 1.02, -3.57], ["Te", -3.53, 2.05, -1.75], ["Te", 0.01, -4.09, -1.75], ["Te", 3.54, -2.04, 1.76], ["Te", -3.54, -2.04, 1.77]]}}}, "notes": {"on all the methods": ["Charges from +2 to 0 were calculated, in a supercell of 54 atoms whose images lie 10.6 Å apart. There, at one mean-value k-point, away from Γ, VASP relaxed 52 defect structures with PBEsol, and then, with r²SCAN+rVV10, the best at each charge that the defect held. A relaxation stops, often at its first step in the second functional, once it is predicted to gain under 4 meV more in the first or 8 meV in the second (16 after its first step), and that gain is counted. One that runs out of steps may have up to 50 meV left. The size correction (after Kumagai and Oba) uses a static permittivity of 9 to 20 by axis. That correction takes the crystal as uniform, and served for the search's comparisons of sites, structures and spins in PBEsol and r²SCAN+rVV10, and for relaxation energies. For the formation energies and levels it was then replaced, in each functional and supercell, by a like correction for a Gaussian charge in a stack of dielectric slabs, one for each layer, with 0.5 Å of vacuum between them and the same overall permittivities. That includes a dipole across the nearest gap between layers, whose size was matched to the far atoms' potentials. None of the tests against measurements used the slabs. Of the structures in PBEsol, 36 began from random places, at charges of +2, +1 and 0. Where PBEsol left other forms near the best there, the lowest few were relaxed in r²SCAN+rVV10 too. Last, four in PBEsol began from the best structure of a nearby charge. That stage found no clearly lower state that is counted. Since the first supercell's size can decide between close structures, one more of them, at a charge of +2, was relaxed in r²SCAN+rVV10 in a larger one too. For the charge +2 such a structure lies 0.13 eV (11% of HSE06's gap) below the earlier choice there, and 0.17 eV below it in the first supercell. It takes that one's place in both cells. A structure that was replaced didn't go on to the hybrids, in which it could be the lower.", "Each layer's mean position in its plane was held, since in a supercell one defect can make whole layers slide, as it couldn't in a large crystal. No run was made at a negative charge, since the search stops where PBEsol shows no level of the defect's own for more electrons, so such a state isn't ruled out.", "Only its likeliest places and some random ones were calculated, so a lower one may have been missed.", "A guest that takes a host atom's site, and leaves that atom between the others, can count as this defect too, but the search often misses such forms. The values aren't compared with those of the two as separate defects, which may cost less.", "Only the nearest neighbours are listed, so longer bonds may be left out.", "Every value leaves out spin–orbit coupling, which in r²SCAN+rVV10 hardly changes the host's gap.", "The host was relaxed with its symmetry kept. On a coarser k-mesh that both codes took, VASP's gap with the supercell's PAW files differs from our DFT code's in HSE06 by −0.004 eV (−0.3%), and in DD-RSH-CAM by +0.008 eV (+0.7%).", "DD-RSH-CAM's share of exact exchange comes from the electronic permittivity in r²SCAN, and wasn't made self-consistent. Fitted to the screening in the random-phase approximation on r²SCAN's bands, its inverse range is 1.32 Å⁻¹.", "The search can still miss a lower structure. In 91 settled defects of a random sample, twelve further random starting structures at each charge that they held lowered the least energy at some Fermi level by over 0.1 eV in 11, in r²SCAN's first supercell. The median of those falls was 0.4 eV (17% of the gap), and the largest 1.9 eV. Counting unstable charges too, 27 of 424 states fell by over 0.1 eV. This record's values include no such further random structures.", "To scale any error here, 0.1 eV is 8.4% of this crystal's gap in HSE06. The tests and other runs of ours that the methods' notes cite mostly used earlier builds of the programs."], "on r²SCAN+rVV10": ["Aligned by the mean electrostatic potential, HSE06's valence-band top lies 0.25 eV below r²SCAN+rVV10's, and its conduction-band bottom 0.08 eV above r²SCAN+rVV10's, whose gap is 0.86 eV with the supercell's settings. Unless it is said below, a deep level stays put while those edges move, so its depth changes by that edge's shift.", "With r²SCAN+rVV10, VASP also relaxed the states that are stable or nearly so in a larger supercell, of 114 atoms whose images lie 15.4 Å apart, and corrected them likewise. That changed their energies by −0.01 eV at +2, −0.05 eV at +1 and −0.07 eV at 0. In that cell they and the perfect crystal were last relaxed with four k-points in place of one, which by itself changed their energies by up to 0.01 eV, except that a state with a trapped or a widely spread carrier kept one, and takes that change from a state without it. The results include those changes, while the structures and the relaxation that follows a capture are the first cell's. Any other charge takes the change of the nearest one that was repeated, or of that one's earlier structure where the larger cell chose another. Counting from the valence-band top, and with the structures that the larger cell chose, the first cell alone gave (+2/+1) at 0.50 eV; (+1/0) at 0.84 eV.", "Where one more hole or electron leaves the structure and the other spins much as they were, the number of such carriers that are taken to move with their band edge grows by at most one, and beyond the stable charges it doesn't fall. ", "At a charge of 0 the electron has a wide orbital made of the band's own states, so that electron's energy is counted from the conduction-band bottom, and moves with it from r²SCAN to HSE06.", "At a charge of +2, it has 6 Te at 2.75 Å. At a charge of +1, with one unpaired electron and 76% of the atoms' spin on six Mo and one Zn, it has 6 Te at 2.77 Å. At a charge of 0, it has 6 Te at 2.74 to 2.77 Å.", "From its element at 0 K, whatever else that would form, it costs 0.71 eV less.", "At a charge of +2 the defect can capture an electron from the conduction-band bottom, which frees 0.73 eV. The atoms then move, by 1.7 amu^½ Å in mass-weighted distance, and give 0.03 eV to phonons, so the emission peaks at 0.71 eV. They relax too little within the cell for the phonons' energy to be told from noise, but by a classical estimate the band is 0.09 eV wide at half its height at 300 K. As it came, that energy is 17 meV, for a Huang–Rhys factor of 1.5, which is only for information. The two states' parabolas cross 4.9 eV up, which is the classical barrier to capture without light. Any error in HSE06's gap passes into these energies. With so little relaxation the barrier can't be told from noise either. In our tests of an earlier version of this method in GaN, emission peaks were 0.15 to 0.9 eV too low, or 4 to 26% of its gap.", "The chemical potentials rest on energies at 0 K in r²SCAN+rVV10, by our DFT code, of the elements, the host and any competing phases, each relaxed within its symmetry and searched for lower magnetic states in small cells. Those phases were picked from lists of known and predicted crystals by earlier calculations and learned potentials' estimates, so one may have been missed. Unmeasured cells that seem to be only the host with a little of the guest weren't counted."], "on HSE06": ["Our DFT code then relaxed the perfect cell and three of the defect's structures in HSE06, on the same lattice but without dispersion forces. The perfect cell's atoms moved by up to 0.02 Å, which gained 0.13 eV, and the defect's structures were given the same moves beforehand. The valence-band top and the gap of 1.21 eV are HSE06's by our DFT code for the crystal's own cell, whose atoms were relaxed likewise, but on a k-mesh and with its symmetry kept. That widened the gap by 0.02 eV.", "At each structure's end our DFT code searched for a lower electronic state, with the net spin free. The atoms were held in that search, so it can miss a state that is lower only once they have moved. For the states that count it found none more than 0.03 eV lower.", "With r²SCAN+rVV10, VASP also relaxed the states that are stable or nearly so in a larger supercell, of 114 atoms whose images lie 15.4 Å apart, and corrected them likewise. That changed their energies by −0.01 eV at +2, −0.05 eV at +1 and −0.07 eV at 0. In that cell they and the perfect crystal were last relaxed with four k-points in place of one, which by itself changed their energies by up to 0.01 eV, except that a state with a trapped or a widely spread carrier kept one, and takes that change from a state without it. HSE06 wasn't run in that cell, and its energies at those charges are given the same changes. Any other charge takes the change of the nearest one that was repeated, or of that one's earlier structure where the larger cell chose another.", "As the Fermi level rises through the gap, the defect's charge goes from +2 to +1, then 0. (+2/+1) lies 0.42 eV above the valence-band top and 0.79 eV below the conduction-band bottom. (+1/0) lies 0.70 eV above the valence-band top and 0.51 eV below the conduction-band bottom. No negative state was found to be stable in the gap.", "Counting from the valence-band top, the study from r²SCAN+rVV10's energies, in HSE06's gap of 1.19 eV on r²SCAN's structure, has (+2/+1) at 0.46 eV; (+1/0) at 0.81 eV.", "At a charge of +2, it has 6 Te at 2.77 Å. At a charge of +1, with one unpaired electron and 64% of the atoms' spin on six Mo and one Zn, it has 6 Te at 2.78 Å. At a charge of 0, it has 6 Te at 2.79 Å.", "The defect's own relaxation in HSE06 gained 0.01 eV at +2, 0.00 eV at +1 and 0.05 eV at 0.", "The following capture's numbers are only for information, and aren't settled, since a carrier has a wide orbital, which so small a cell confines. At a charge of 0 the defect can capture a hole from the valence-band top, which frees 0.70 eV. The atoms then move, by 1.2 amu^½ Å in mass-weighted distance, and give 0.02 eV to phonons, so the emission peaks at 0.67 eV. They relax too little within the cell for the phonons' energy to be told from noise, but by a classical estimate the band is 0.08 eV wide at half its height at 300 K. As it came, that energy is 19 meV, for a Huang–Rhys factor of 1.2, which is only for information. The two states' parabolas cross 4.8 eV up, which is the classical barrier to capture without light. Any error in HSE06's gap passes into these energies."], "on DD-RSH-CAM": ["Our DFT code then relaxed the perfect cell and three of the defect's structures in DD-RSH-CAM, on the same lattice but without dispersion forces. The perfect cell's atoms moved by up to 0.02 Å, which gained 0.09 eV, and the defect's structures were given the same moves beforehand. The valence-band top and the gap of 1.14 eV are DD-RSH-CAM's by our DFT code for the crystal's own cell, whose atoms were relaxed likewise, but on a k-mesh and with its symmetry kept. That widened the gap by 0.01 eV. DD-RSH-CAM's share of exact exchange falls from 100% at short range to 6% at long range, which is the inverse of the crystal's electronic permittivity, and is half way between at 0.4 Å. Where a band edge is made of d levels whose shell isn't full, DD-RSH-CAM's gap can be far too wide: by 1 to 3 eV in the monoxides from MnO to NiO (Liu et al., 2020, J. Phys.: Condens. Matter 32, 015502). In our tests it is 0.7 eV too wide in TiO₂, whose shell is empty, and in LiCoO₂, whose cobalt has no moment, it is 6.5 eV where HSE06 gives 4.2.", "At each structure's end our DFT code searched for a lower electronic state, with the net spin free. The atoms were held in that search, so it can miss a state that is lower only once they have moved. For the states that count it found none more than 0.03 eV lower.", "With r²SCAN+rVV10, VASP also relaxed the states that are stable or nearly so in a larger supercell, of 114 atoms whose images lie 15.4 Å apart, and corrected them likewise. That changed their energies by −0.01 eV at +2, −0.05 eV at +1 and −0.07 eV at 0. In that cell they and the perfect crystal were last relaxed with four k-points in place of one, which by itself changed their energies by up to 0.01 eV, except that a state with a trapped or a widely spread carrier kept one, and takes that change from a state without it. DD-RSH-CAM wasn't run in that cell, and its energies at those charges are given the same changes. Any other charge takes the change of the nearest one that was repeated, or of that one's earlier structure where the larger cell chose another.", "As the Fermi level rises through the gap, the defect's charge goes from +2 to +1, then 0. (+2/+1) lies 0.40 eV above the valence-band top and 0.74 eV below the conduction-band bottom. (+1/0) lies 0.68 eV above the valence-band top and 0.46 eV below the conduction-band bottom. No negative state was found to be stable in the gap.", "Counting from the valence-band top, the study from r²SCAN+rVV10's energies, in HSE06's gap of 1.2 eV, has (+2/+1) at 0.46 eV; (+1/0) at 0.81 eV. That puts (+2/+1) 0.73 eV and (+1/0) 0.38 eV below HSE06's conduction-band bottom.", "At a charge of +2, it has 6 Te at 2.77 Å. At a charge of +1, with one unpaired electron and 67% of the atoms' spin on seven Mo and one Zn, it has 6 Te at 2.79 Å. At a charge of 0, it has 6 Te at 2.80 Å.", "The defect's own relaxation in DD-RSH-CAM gained 0.01 eV at +2, 0.00 eV at +1 and 0.06 eV at 0.", "The following capture's numbers are only for information, and aren't settled, since a carrier has a wide orbital, which so small a cell confines. At a charge of 0 the defect can capture a hole from the valence-band top, which frees 0.68 eV. The atoms then move, by 1.4 amu^½ Å in mass-weighted distance, and give 0.02 eV to phonons, so the emission peaks at 0.66 eV. They relax too little within the cell for the phonons' energy to be told from noise, but by a classical estimate the band is 0.08 eV wide at half its height at 300 K. As it came, that energy is 19 meV, for a Huang–Rhys factor of 1.2, which is only for information. The two states' parabolas cross 5.0 eV up, which is the classical barrier to capture without light. Any error in DD-RSH-CAM's gap passes into these energies."]}, "run_times": ["HSE06 single point, with a search for lower states, in our DFT code, 2 runs (54 to 55 atoms): 456 to 1,432 s each on 8 vCPUs (AMD EPYC, Intel Xeon).", "HSE06 relaxation, with a search for lower states, in our DFT code, 4 runs (54 to 55 atoms): 411 to 2,268 s each on 8 vCPUs (AMD EPYC, Intel Xeon).", "HSE06 band edges of the host in our DFT code (6 atoms): 5 s on 16 vCPUs (AMD EPYC).", "HSE06 relaxation of the host's own cell in our DFT code (6 atoms): 12 s on 8 vCPUs (AMD EPYC).", "HSE06 band edges of the host in our DFT code (6 atoms): 23 s on 8 vCPUs (Intel Xeon).", "DD-RSH-CAM single point, with a search for lower states, in our DFT code, 2 runs (54 to 55 atoms): 838 to 1,145 s each on 8 vCPUs (Intel Xeon).", "DD-RSH-CAM relaxation, with a search for lower states, in our DFT code, 5 runs (54 to 55 atoms): 350 to 2,655 s each on 8 vCPUs (AMD EPYC, Intel Xeon).", "DD-RSH-CAM band edges of the host in our DFT code (6 atoms): 8 s on 16 vCPUs (AMD EPYC).", "DD-RSH-CAM relaxation of the host's own cell in our DFT code (6 atoms): 12 s on 8 vCPUs (AMD EPYC).", "DD-RSH-CAM band edges of the host in our DFT code (6 atoms): 22 s on 8 vCPUs (Intel Xeon).", "HSE06 single point of a reference in our DFT code (2 atoms): 15 s on 8 vCPUs (AMD EPYC).", "r²SCAN+rVV10 single point, with a search for lower states, in our DFT code, 4 runs (54 to 55 atoms): 182 to 716 s each on 8 vCPUs (AMD EPYC, Intel Xeon).", "r²SCAN+rVV10 single point of a reference in our DFT code (2 atoms): 4 s on 8 vCPUs (AMD EPYC).", "G₀W₀ of the host in our DFT code (6 atoms): 19 s on 16 vCPUs (AMD EPYC).", "G₀W₀ of a doped supercell in our DFT code (55 atoms): 111 s on 16 vCPUs (AMD EPYC)."]}